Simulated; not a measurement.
{"formula": "SrYNi10", "space_group": "Pmmm", "property": "relaxed structure and formation energy", "method": {"name": "r²SCAN", "program": "dft", "known_error": "On magnetic metals in our tests, it missed measured formation enthalpies by 0.08 eV per atom and volumes by 2% on average. Its competing phases and elements may have used any of our builds. Put on one zero, their energies agreed within 0.13 meV per atom in nine of ten, but about one magnetic run in fifty ended in another state."}, "notes": ["A learned potential took the relaxation's first steps, and DFT finished it. No distortion of lower symmetry was looked for, except any that an order of spins or orbitals brings, so the crystal may be unstable against one.", "The hull is built from a list of measured and predicted phases of these elements, in the same method. Most of those were relaxed by a learned potential and then loosely by DFT, which in a few left the potential's cell as it was.", "In our tests the cohesive energies of 22 transition metals missed by 0.4 eV per atom on average, and a compound carries its elements' errors in proportion.", "The states at the Fermi level are averaged over about 0.1 eV.", "A label such as Ni1 counts that element's sites, in the structure's order.", "Our list of phases has no other structure of this formula, so none was compared.", "r²SCAN can give a metal moments that are too large, or that the real one lacks, and can choose the wrong order."], "structure": {"cell": {"a": 3.903, "b": 4.928, "c": 8.542}, "sites": [["Sr", "1a", 0, 0, 0], ["Y", "1g", 0, 0.5, 0.5], ["Ni", "1d", 0.5, 0, 0.5], ["Ni", "1f", 0.5, 0.5, 0], ["Ni", "2q", 0, 0, 0.3396], ["Ni", "2r", 0, 0.5, 0.1744], ["Ni", "4v", 0.5, 0.255, 0.258]], "relaxed_in": "r²SCAN", "before_relaxation": {"source": "a calculated one, made by putting other elements into a structure from the Materials Project or the Crystallography Open Database and relaxing it with the learned potential PET-OMat", "space_group": "Pmmm", "cell": {"a": 3.932, "b": 4.955, "c": 8.586}, "sites": [["Sr", "1a", 0, 0, 0], ["Y", "1g", 0, 0.5, 0.5], ["Ni", "1d", 0.5, 0, 0.5], ["Ni", "1f", 0.5, 0.5, 0], ["Ni", "2q", 0, 0, 0.3403], ["Ni", "2r", 0, 0.5, 0.1751], ["Ni", "4v", 0.5, 0.2546, 0.258]]}}, "values": {"formation_energy_eV_per_atom": -0.135, "energy_above_hull_meV_per_atom": 21, "cohesive_energy_eV_per_atom": 4.51, "band_gap_eV": 0.0, "states_at_fermi_level_per_eV_per_atom": 0.76, "unenhanced_sommerfeld_coefficient_mJ_per_K2_per_mol_of_atoms": 1.8, "density_g_per_cm3": 7.72, "volume_Å3_per_atom": 13.69, "magnetic_order": "ferromagnetic", "kind_of_order_is_decided_in_this_method": true, "net_moment_μB_per_formula_unit": 4.38, "dimensions_of_bonding": 3, "is_polar": false, "nearest_neighbours_Å": {"Ni–Ni": 2.38, "Y–Ni": 2.78, "Sr–Ni": 2.88}, "neighbours": {"Sr": "18 Ni at 2.88 to 3.20 Å", "Y": "18 Ni at 2.78 to 3.14 Å", "Ni1": "8 Ni (4 at 2.38 and 4 at 2.42 Å) and 4 Y at 3.14 Å [icosahedron]", "Ni2": "8 Ni (4 at 2.46 and 4 at 2.51 Å) and 4 Sr at 3.14 Å [icosahedron]", "Ni3": "9 Ni (6 at 2.38 to 2.42 and 3 at 2.74 to 2.84 Å), 2 Y at 2.82 Å and 1 Sr at 2.90 Å", "Ni4": "9 Ni (6 at 2.40 to 2.46 and 3 at 2.84 to 2.98 Å), 1 Y at 2.78 Å and 2 Sr at 2.88 Å", "Ni5": "8 Ni at 2.40 to 2.51 Å, 2 Y at 3.09 Å and 2 Sr at 3.20 Å [icosahedron]"}, "shortest_distances_of_other_pairs_Å": {"Sr–Sr": 3.9, "Y–Y": 3.9}, "lowest_mixture_of_other_formulas": [{"formula": "YNi5", "space_group": "P6/mmm", "share_of_atoms": 0.5, "formation_energy_eV_per_atom": -0.292, "structure_is_from": "the Materials Project"}, {"formula": "Ni", "share_of_atoms": 0.292}, {"formula": "Sr2Ni3", "space_group": "P-3m1", "share_of_atoms": 0.208, "formation_energy_eV_per_atom": -0.048, "structure_is_from": "OQMD"}], "energy_above_that_mixture_meV_per_atom": 21}, "notes_on_the_results": {"notes": ["The formation energy is relative to fcc Sr (ferromagnetic in r²SCAN, unlike the real metal; the moments lower that metal by about 8 meV per Sr atom), hcp Y (ferromagnetic in r²SCAN, unlike the real metal; the moments lower that metal by about 40 meV per Y atom) and ferromagnetic fcc Ni.", "The relaxed crystal is itself among the listed phases, one from Alexandria."]}, "run_times": {"relaxation_and_ground_state": ["The learned potential PET-OMat, first guess at the structure, which DFT may not use (12 atoms): 8 s on 4 vCPUs (AMD EPYC).", "r²SCAN single point, 17 runs (12 atoms): from 12 s (210 k-points, light settings) to 40 s (210 k-points, spin-polarised, light settings) on 4 vCPUs (AMD EPYC), summing to 7.1 min.", "r²SCAN single point, 15 runs (spin-polarised): from 22 s (12 atoms, 504 k-points) to 3.5 min (24 atoms, 280 k-points) on 16 vCPUs (AMD EPYC), summing to 17 min.", "r²SCAN relaxation, 3 runs (spin-polarised, 5 steps): from 16 s (12 atoms, 252 k-points) to 2.5 min (24 atoms, 280 k-points) on 16 vCPUs (AMD EPYC), summing to 4.7 min.", "r²SCAN single point, 3 runs (12 atoms, 210 k-points, spin-polarised, light settings): 1.8 to 8.2 min each on 4 vCPUs (AMD EPYC), summing to 12 min.", "r²SCAN single point, 4 runs (24 atoms, 108 k-points, spin-polarised, light settings): 63 to 88 s each on 16 vCPUs (AMD EPYC), summing to 5.0 min.", "r²SCAN single point with band energies (12 atoms, 504 k-points, bands at 244 k-points, spin-polarised): 33 s on 16 vCPUs (AMD EPYC).", "Together these used 8.5 vCPU-hours."]}}